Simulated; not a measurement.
{"formula": "GaTe", "space_group": "C2/m", "property": "the optical frequencies, with the atoms that move in each", "method": {"name": "lattice dynamics at Γ, starting from the crystal as relaxed in r²SCAN+D4", "program": "our DFT code", "run_in": "r²SCAN+D4", "as_run": ["Our DFT code calculated the vibrations at Γ from displacements in r²SCAN+D4, for the relaxed crystal."], "in_general": "The harmonic frequencies at the zone centre of the primitive cell are calculated in the ground state's own method and magnetic order, for a metal or an insulator. They leave out the longitudinal shift, anharmonicity and the rest of the zone, so they can't show that a crystal is stable. Against 15 or more crystals' measurements, r²SCAN's and HSE06's highest frequency was typically 2 or 3% off, more if soft. Our DFT code gives the force constants, or VASP the forces on displaced atoms, from which our own scripts take them. The scripts impose the crystal's symmetry and the acoustic sum rule, and find the modes."}, "notes": ["Our DFT code calculated the vibrations at Γ from displacements in r²SCAN+D4, for the relaxed crystal."], "structure": {"cell": {"a": 17.701, "b": 4.086, "c": 10.586, "beta": 105.65}, "sites": [["Ga", "4i", 0.0628, 0, 0.0826], ["Ga", "4i", 0.2609, 0, 0.6983], ["Ga", "4i", 0.3621, 0, 0.5835], ["Te", "4i", 0.0415, 0, 0.3247], ["Te", "4i", 0.3385, 0, 0.326], ["Te", "4i", 0.3457, 0, 0.9474]], "relaxed_in": "r²SCAN+D4", "starting_structure": "a measured one from the Crystallography Open Database"}, "values": {"lowest_optical_vibration_at_Γ_in_cm⁻¹": 41, "highest_vibration_at_Γ_without_the_longitudinal_shift_in_cm⁻¹": 285}, "notes_on_the_results": {"notes": ["Optical vibrations at Γ in cm⁻¹, each with the element that has the largest share of its kinetic energy: 41 (64% Te), 43 (65% Te), 43 (63% Te), 52 (64% Te), 53 (71% Te), 58 (63% Te), 66 (65% Te), 67 (64% Te), 70 (62% Te), 77 (63% Te), 92 (73% Te), 93 (66% Te), 109 (94% Te), 115 (92% Te), 116 (96% Te), 143 (51% Te), 153 (58% Te), 161 (58% Ga), 165 (65% Ga), 167 (63% Ga), 170 (63% Ga), 171 (64% Ga), 176 (64% Ga), 176 (64% Ga), 179 (71% Ga), 197 (72% Ga), 206 (70% Ga), 210 (76% Ga), 213 (73% Ga), 216 (80% Ga), 270 (96% Ga), 277 (95% Ga), 285 (94% Ga). In a polar crystal these are the transverse frequencies.", "Each element's frequency in cm⁻¹, if one of its atoms moved in every primitive cell, all in step, with the other atoms held, as a root mean square over sites and directions: Ga 178 and Te 117. The root mean square of all the frequencies at Γ, with the three acoustic ones as zero, is 151 cm⁻¹."]}, "run_times": {"this_calculation": ["Our DFT code, r²SCAN+D4 finite-difference Γ-point phonons with their ground state, 2 runs (12 atoms): 8.0 min (60 k-points) and 22 min (288 k-points) on 16 vCPUs (Intel Xeon)."]}}